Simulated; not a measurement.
{"formula": "VP", "space_group": "Pnma", "property": "optical response and colour of a metal", "method": {"name": "r²SCAN", "program": "dft", "known_error": "In our tests on 21 metals, its reflectance near 633 nm missed the measured one by 4 percentage points in the median, but by 19 to 28 in copper, TiN and AuAl₂, and in an earlier test by 38 in VN."}, "notes": ["The spectrum is that of independent particles, without local fields or spin–orbit coupling. The free electrons' damping isn't calculated, but taken as 0.1 eV. The transitions between bands are smeared by 0.1 eV, and their lifetimes, which would smooth peaks and dips, are left out.", "A reflectance is a flat surface's at normal incidence, and the colour is that of its mirror reflection in daylight. They and ε are means over polarisations. The film is free-standing and has that mean ε, and the sunlight is AM1.5G. The sphere is far smaller than the wavelength, and a value for a range is a mean over photon energy. The dip is the lowest clear local minimum from 390 to 750 nm, and its place is only rough.", "These are the figures of the magnetic order that is given, and can change much with that order. The plasma energy and colour can be far off if the moments are false.", "The lowest plasmon is taken as the first energy at which ε₁ rises through zero with an ε₂ under 2, or under 5 if that zero is sharp. The strongest peak of energy loss can lie far higher. Over 8 eV ε₁ often grazes zero, so the plasmon can be many eV wide, and another zero could have counted. Its energy hasn't been tested against measurement."], "caution": "The crystal's structure or ground state is in some doubt; see the notes after the results.", "structure": {"cell": {"a": 5.541, "b": 3.2, "c": 6.109}, "sites": [["V", "4c", 0.0053, 0.25, 0.1912], ["P", "4c", 0.1915, 0.25, 0.5691]], "relaxed_in": "r²SCAN", "starting_structure": "a calculated one from the Alexandria database"}, "values": {"unscreened_plasma_energy_of_free_electrons_eV": 1.96, "least_unscreened_plasma_energy_over_polarisations_eV": 1.67, "polarisation_of_plasmon_and_onset": "along b", "lowest_plasmon_eV": 21.33, "interband_onset_eV": null, "reflectance_percent": {"450 nm": 41, "550 nm": 46, "633 nm": 53, "650 nm": 55}, "permittivity_at_633_nm": {"ε1": 0.38, "ε2": 19}, "dip_in_reflectance": {"wavelength_nm": 400, "reflectance_percent": 40}, "interband_ε2": {"0.5 eV": 52, "0.75 eV": 37, "1 eV": 34, "1.25 eV": 29, "1.5 eV": 31, "2 eV": 18, "3 eV": 12, "5 eV": 13}, "colour_CIELAB": {"L*": 74, "a*": 3, "b*": 7, "C*": 7}, "sunlight_absorbed_by_an_opaque_piece_percent": 47, "daylight_through_a_10_nm_film_percent": 28, "width_of_hyperbolic_range_eV": 0.0, "absorption_of_a_small_sphere_in_water_um2_per_um3": {"400 to 700 nm": 14, "700 to 1350 nm": 4.1}, "mean_interband_ε2_from_800_to_2500_nm": 35}, "ground_state": {"method": "r²SCAN", "program": "dft", "energy_above_hull_meV_per_atom": 39, "magnetic_order": "antiferromagnetic"}, "notes_on_the_results": {"notes": ["The free electrons' plasma energy is 1.96 eV (1.7 along a, 2.2 along b and 1.9 along c). The plasmon is given for light polarised along b, where the crystal conducts best. That polarisation's ε₁ first rises through zero at 0.35 eV, but with an ε₂ of 64 that is too damped to count as a plasmon. The lowest zero that is sharp, or has little loss, is the plasmon at 21.33 eV.", "Up to 8 eV, the mean ε₂ of the transitions between bands has a local peak of 14 at 4.4 eV. For light polarised along b, the ε₂ of the transitions between bands is already over 1 at 0.3 eV, the lowest energy that is looked at, so no onset is given. A clear window, in which it stays under 1 just above the plasmon, is looked for only where the plasmon lies under 5 eV.", "At 633 nm, by axis, ε is 2.3 + 19i along a, −4.3 + 18i along b and 3.2 + 21i along c. Depending on the polarisation, it reflects 51% along a, 57% along b and 52% along c, a contrast of 6 points.", "The absorption of a small sphere of it in water has no strong, clear peak between 0.5 and 5 eV, but rises to 36 μm² per μm³ by 5 eV. The sphere's plasmon needs ε₁ near −3.5 and a small ε₂.", "From 1.64 eV to 2.16 eV, ε₁ is negative for one polarisation and positive for another, and that is the widest of several such stretches. But to count as hyperbolic it has to be larger in size than ε₂ in both, and no such range is 0.05 eV wide. Within that stretch it comes nearest at 2.07 eV, where ε is 3.0 + 18i along a, −2.7 + 14i along b and 3.7 + 20i along c.", "The remaining notes are on the crystal's structure and ground state.", "The crystal lies 39 meV per atom above another structure of this formula, a measured one (COD 1539250) in space group P6_3/mmc.", "DFT often gives a metal weak moments that the real one lacks, so this one's may not be real."]}, "run_times": {"this_property": ["r²SCAN single point with independent-particle optics (8 atoms, 792 k-points, 396-point k-mesh for the optics, 93 bands, k·p interpolation between the k-points, spin-polarised): 45 s on 16 vCPUs (Intel Xeon)."]}}